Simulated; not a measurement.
{"property": "capture of carriers at a defect's level", "host": "monoclinic ZrO₂", "formula": "ZrO2", "space_group": "P2_1/c", "defect": "an interstitial F", "symbol": "F_i", "level": "(+1/0)", "method": "Every value is calculated by DFT, and not measured, in our plane-wave PAW DFT code. Each is under its method's name: the screened hybrid HSE06; DD-r²SCAN, which is r²SCAN with a share of 1/ε∞ = 0.206 of unscreened exact exchange; the middle-range hybrid HISS; or plain r²SCAN, whose gap is too narrow. The cell has 144 sites, on r²SCAN's lattice, with one mean-value k-point and smooth cutoffs centred on 510 eV (HSE06 and HISS) and 570 eV (DD-r²SCAN and r²SCAN). Each charge's start came from a search of many sites, shapes and spins in r²SCAN and HSE06, on an earlier build. HSE06 relaxed those starts. To find two states that a downhill path joins, one charge's structure is then given the other charge and relaxed. Each method relaxed both states at those spins, and followed each along the line through the minima, with closed shells kept unpolarised. Lower electronic states were searched for at both minima's structures, and not at the other points. The points take a looser SCF tolerance than the default, which moved a test's energy by under 0.2 meV. Where the carrier leaves its orbital on the defect, the difference of the two curves is extended as a straight line. Levels have Kumagai and Oba's correction (Phys. Rev. B 89, 195205), and count from that method's own band edges. The ions beyond the cell are added, as a second vibration that a point charge displaces, to the relaxation energies, Huang–Rhys factors, light, barriers and cross-sections. Cross-sections follow Alkauskas, Yan and Van de Walle (Phys. Rev. B 90, 075202), on each method's anharmonic curves. All take HSE06's electron–phonon coupling with the bands within 26 meV of the edge, uncorrected for the cell's charge, and a point charge's Sommerfeld factor at HSE06's harmonic mean mass. That analysis is by our own code. There is no spin–orbit coupling, dispersion term, vibrational entropy or narrowing of the gap by vibrations.", "lab_check": {"result": "This kind missed most of the marks that were set before it was compared with measurements. Only its levels passed. The figures are HSE06's, mostly for Si, Ge and GaN, and no gate oxide or silicon nitride was checked.", "levels": "Passed in HSE06 and DD-r²SCAN, and missed in the other two. 55 of 57 were found, and missed by 0.13 eV on average (10% of the gap), and by up to 0.67. DD-r²SCAN's missed by 0.13, HISS's by 0.18 and r²SCAN's by 0.28. Differences within a host missed by 0.14 eV, which is 90% of their mean size, though those over 0.2 eV had the right sign in 93% of pairs. The only three in oxides (Ga₂O₃ and ZnO) were all about 0.4 eV too shallow (34 to 71% of their depth). HSE06's gaps of GaN and AlN are 8% too narrow, and the other hybrids' 5 to 16% too wide. Oxides' gaps may be further off.", "relaxation_energies": "Missed. 20 were too large by 0.17 eV on average (53% of the measured mean), as an offset and not a factor, and the other hybrids' were larger still. In GaN about 0.07 eV of that comes from how the measured ones are defined. Changes within a host were good to 28%, and those over 0.1 eV had the right sign in 96% of pairs. Ten phonon energies were 37% too low, largely as they leave out the ions beyond the cell.", "light": "Missed. All 16 energies were too low, by 0.45 eV on average (17%; DD-r²SCAN's missed by 12% and HISS's by 11%) and by up to 1.3 in ZnO, though changes over 0.2 eV within a host all had the right sign. Ten widths in GaN were within 11% on average, but their order was unreliable.", "cross_sections": "Missed badly. 30 of 44 got a value. The 16 that release under three times their relaxation energy were off by a median factor of 10, and by up to 10⁵. The other 14 were off by a median factor of about 6,000, and by up to 10¹⁰ or more, nearly all too low, as were all 7 at attractive centres.", "barriers": "Missed. The cross-sections' own had a value for only 11, which missed by 0.02 eV on average, or as much as their size. Of the 16 classical barriers on the curves, 8 were under 0.1 eV, and the rest were 0.12 to 2.3 eV. So a high barrier or a small cross-section here doesn't show that the real capture is slow."}, "known_error": "A random sample, of 69 levels of 25 defects, was repeated in HSE06 in a cell about twice as large, at one k-point. In gaps over 2 eV the levels moved by 0.3% of the gap on average, the relaxation energies by 1.5% of their mean and the barriers by 5% of theirs. In narrower gaps those were 1.3%, 7% and 27%, the last mostly in a few cases. Cross-sections typically moved under twofold, but at worst by over 10⁵ (in Ge). By the later, fuller set of those repeats, about one in nine distances between the minima, and one in seven Huang–Rhys factors, moved by 10% or more. Searching 26 crossings in all coordinates changed their barriers by about 20% of their mean, and lowered 5 by over 0.1 eV. In a small cell, VASP's HSE06 repeated 172 sums of the two relaxation energies to 0.3% of their mean in the wider gaps, and to 0.5% in the narrower. In one more it ended in another electronic state, and was 55% higher. A barrier that rests on an extended curve is rough. Searching 61 defects again, with three times the random moves, found a lower state at 7 of their 183 stable charges (4%).", "definitions": "Q is the mass-weighted distance along the straight line from the higher charge's minimum (x = 0) to the lower's (x = 1). A charge's relaxation energy is its energy at the other's structure above its own minimum. Its phonon energy is from the cell's curvature along Q about that minimum, and its Huang–Rhys factor counts the phonons in its relaxation. A barrier on the curves is the least classical energy at which the two states meet, with the carrier at its band's edge. Tunnelling or a crossing off the line can make a real activation energy far lower, and a repulsive centre's field adds to it. Marcus's is (released − λ)²/4λ, for the mean relaxation energy λ, where the two are within twofold. A capture is inverted if it releases more than the final charge's relaxation energy. Light's energies are vertical ones, between the level and that band's edge. They're given where they lie in the gap and both charges keep the carrier on the defect, and don't show that it glows. A width is at half height, for a Gaussian. It takes one vibration along the line for all those in the cell, and so is narrower than they would give wherever soft and stiff ones both take part. A cross-section is for direct capture by many phonons alone, into one final structure, and is the coefficient over √(3kT/m), with the density-of-states mass. It leaves out capture through excited or hydrogen-like states, other vibrations, Auger capture and light, so a real one can be far larger. The carrier is taken to be in its band, though many oxides trap holes by themselves. A host's atom between the sites, with an empty site beside it, has sometimes just swung aside by about 1 Å, with its bonds whole. A small v is a vacancy.", "notes_with_values_in_HSE06_unless_they_name_another_method": ["In this host HSE06 traps a hole with no defect, about 0.18 eV from its band's edge. So a defect binds one only by as much as its level is deeper than that.", "Some of these results are doubtful; see the notes after them."], "band_gap_eV": {"HSE06": 5.29, "DD-r²SCAN": 6.01, "HISS": 6.14, "r²SCAN": 4.15}, "level_above_valence_band_eV": {"HSE06": 0.27, "DD-r²SCAN": 0.66, "HISS": 0.75}, "distance_between_the_minima_u½Å": {"HSE06": 2.44, "DD-r²SCAN": 2.54, "HISS": 2.68}, "longest_move_of_an_atom_Å": {"HSE06": 0.14, "DD-r²SCAN": 0.15, "HISS": 0.16}, "part_of_each_relaxation_energy_from_ions_beyond_the_cell_eV": 0.27, "states": [{"charge": 1, "net_spin_μB": 2, "structure_in_HSE06": "One O lies between the sites, with 3 O at 2.06 to 2.62 Å, 3 Zr at 2.17 to 2.36 Å and 1 F at 2.31 Å. One F lies 0.83 Å from a 3-fold site of O, with 3 Zr at 2.18 to 2.29 Å and 6 O at 2.31 to 2.60 Å. Those two atoms are 2.31 Å apart.", "relaxation_is_a_rough_one_from_an_extended_curve_in": "HSE06, DD-r²SCAN and HISS", "relaxation_energy_eV": {"HSE06": 0.9, "DD-r²SCAN": 1.1, "HISS": 1.27}, "phonon_energy_meV": {"HSE06": 32, "DD-r²SCAN": 34, "HISS": 35}, "Huang_Rhys_factor": {"HSE06": 23.0, "DD-r²SCAN": 28.0, "HISS": 31.0}}, {"charge": 0, "net_spin_μB": 1, "structure_in_HSE06": "One O lies between the sites, with 4 O at 2.06 to 2.68 Å, 3 Zr at 2.17 to 2.40 Å and 1 F at 2.31 Å. One F lies 0.83 Å from a 3-fold site of O, with 3 Zr at 2.21 to 2.28 Å and 6 O at 2.31 to 2.60 Å. Those two atoms are 2.31 Å apart.", "relaxation_energy_eV": {"HSE06": 1.2, "DD-r²SCAN": 1.3, "HISS": 1.42}, "phonon_energy_meV": {"HSE06": 37, "DD-r²SCAN": 38, "HISS": 38}, "Huang_Rhys_factor": {"HSE06": 28.0, "DD-r²SCAN": 30.0, "HISS": 33.0}}], "electron_capture": {"reaction": "F_i(+1) + e⁻ → F_i(0)", "centre": "attractive", "energy_released_eV": {"HSE06": 5.02, "DD-r²SCAN": 5.35, "HISS": 5.39}, "barrier_rests_on_an_extended_curve_in": "HSE06, DD-r²SCAN and HISS", "barrier_on_the_curves_eV": {"HSE06": "over 2.5", "DD-r²SCAN": "over 2.5", "HISS": "over 2.5"}, "Marcus's_barrier_eV": {"HSE06": "over 2.5", "DD-r²SCAN": "over 2.5", "HISS": "over 2.5"}, "emitted_light_eV": {"HSE06": 3.81, "DD-r²SCAN": 4.05, "HISS": 3.96}, "its_width_at_0_K_eV": {"HSE06": 0.58, "DD-r²SCAN": 0.58, "HISS": 0.6}, "doubts_on_the_cross_section": "In HSE06 the capture releases over three times its relaxation energy, where one vibration gives far too little, and other routes usually take over. An attractive centre often captures much faster through its hydrogen-like states.", "direct_multiphonon_cross_section_at_300_K_cm²": {"HSE06": "under 1e-24", "DD-r²SCAN": "under 1e-24", "HISS": "under 1e-24"}, "in_HSE06": {"coupling_eV_per_u½Å": 0.015, "coupling_taken_at": "F_i(+1)", "Sommerfeld_factor_at_300_K": 9.7}}, "hole_capture": {"reaction": "F_i(0) + h⁺ → F_i(+1)", "centre": "neutral", "energy_released_eV": {"HSE06": 0.27, "DD-r²SCAN": 0.66, "HISS": 0.75}, "barrier_rests_on_an_extended_curve_in": "HSE06, DD-r²SCAN and HISS", "barrier_on_the_curves_eV": {"DD-r²SCAN": 0.05, "HISS": 0.06}, "Marcus's_barrier_eV": {"HSE06": 0.14, "DD-r²SCAN": 0.06, "HISS": 0.07}, "absorbed_light_that_frees_the_carrier_eV": {"HSE06": 1.48, "DD-r²SCAN": 1.96, "HISS": 2.17}, "doubts_on_the_cross_section": "A value over 1.3e-14 cm² passes what s-wave scattering allows at 300 K, so it only shows that the capture is very fast.", "direct_multiphonon_cross_section_at_300_K_cm²": {"HSE06": 2.8e-15, "DD-r²SCAN": 4.4e-14, "HISS": 3e-14}, "its_range_among_the_hybrids_in_decades": 1.2, "in_HSE06": {"coupling_eV_per_u½Å": 0.1, "coupling_taken_at": "F_i(+1)", "Sommerfeld_factor_at_300_K": 1.0, "coefficient_at_300_K_cm³_per_s": 1.8e-08, "cross_section_cm²": {"150 K": 7.8e-16, "450 K": 5.6e-15}, "its_activation_energy_near_300_K_eV": 0.05}}, "agreement_between_methods": {"the_level_lies": {"in the gap's lower half": "HSE06, DD-r²SCAN and HISS"}, "the_lower_barrier_on_the_curves_is": {"the hole's": "HSE06, DD-r²SCAN and HISS"}, "the_electron's_capture_is": {"inverted": "HSE06, DD-r²SCAN and HISS"}, "the_hole's_capture_is": {"not inverted": "HSE06, DD-r²SCAN and HISS"}, "range_of_λ_among_the_hybrids_as_percent_of_its_mean": 24}, "atoms_in_HSE06": {"orbital_that_takes_the_carrier": "By Löwdin's projections at x = 0.5 and one k-point, which can make like atoms differ, it has 49% on O13 (mostly p), 10% on O14 (mostly p), 7% on O11 (mostly p) and 6% on O12 (mostly p), and 81% on the half of the atoms that is furthest from the defect.", "bonds_and_near_distances_that_change_most_Å_from_+1_to_0": ["Zr5–O13 2.206 → 2.067", "Zr7–O13 2.246 → 2.134", "Zr6–O13 2.172 → 2.067", "O9–Zr5 2.099 → 2.203", "O14–Zr8 2.228 → 2.142", "O10–Zr6 2.196 → 2.277"], "columns": "atom | place at x = 0, in Å from the defect's middle | move to x = 1, in Å | moments at x = 0 and 1, in μB | Bader charges likewise", "about_those_places": "The cell is periodic, and some of these atoms lie nearer to each other, or to the defect's middle, by their images in the next cell than by these places."}, "curves_in_HSE06": {"columns": "x | Q in u½Å | the cell's energy in eV above its own minimum, of F_i(+1) | of F_i(0). Brackets mark a point that the curve leaves out, as one charge's electrons are changing their state there or before it, and a dash one that wasn't obtained.", "points": ["-1.80 | -4.39 | 2.601 | –", "-1.33 | -3.24 | 1.402 | (4.158)", "-0.88 | -2.15 | 0.607 | 3.175", "-0.46 | -1.13 | 0.164 | 1.960", "0.00 | 0.00 | 0.000 | 0.934", "0.25 | 0.61 | 0.042 | 0.532", "0.50 | 1.22 | 0.150 | 0.239", "0.75 | 1.83 | (0.254) | 0.061", "1.00 | 2.44 | (0.283) | 0.000", "1.38 | 3.37 | (0.435) | 0.146", "1.77 | 4.32 | (0.879) | 0.608", "2.16 | 5.26 | (1.653) | 1.409", "2.56 | 6.24 | (2.824) | 2.610"]}, "host_crystal": {"primitive_cell_Å": ["5.1534 0.0000 -0.0098", "0.0000 5.2249 0.0000", "-0.8617 0.0000 5.2606"], "supercell_matrix": [[-1, -2, -1], [1, -2, 1], [-2, 1, 1]], "nearest_image_Å": 12.5, "means_over_directions_in_r²SCAN": {"optical_permittivity": 4.86, "static_permittivity": 20.1, "mean_longitudinal_optical_phonon_meV": 87}, "masses_of_one_band_and_valley_in_HSE06": {"electron": {"density_of_states": 3.1, "harmonic_mean": 1.4}, "hole": {"density_of_states": 3.3, "harmonic_mean": 2.6}}}, "notes_on_the_results": {"notes_with_values_in_HSE06_unless_they_name_another_method": ["This F_i(+1) lies 0.28 eV above the lowest that was found at that charge, and so is metastable. The level between the two charges' lowest states is at 0.56 eV from the valence band's edge.", "The search for starts, in HSE06 or r²SCAN, met a state well under its own lowest F_i(+1), at this charge or another, in which the host had rearranged further or another defect had formed. That state wasn't taken as a start.", "In r²SCAN a carrier spread over the cell on relaxing, so there are no values.", "With no defect, this host traps two holes in HSE06 as an O–O bond, and this level is little deeper than that, if at all. "]}, "run_times": ["HSE06 relaxation and search for lower electronic states in our DFT code, 4 runs (145 atoms): 23 to 48 s each on one H200.", "HSE06 in our DFT code: both charges' relaxations, the points of both curves, and the searches for lower electronic states (145 atoms): 232 s on one H200.", "HSE06 relaxation of the perfect supercell, and band edges in the primitive cell, in our DFT code (144 atoms): 16 s on one H200.", "HSE06 electron–phonon couplings with the band edges in our DFT code (145 atoms): 89 s on one H200.", "DD-r²SCAN in our DFT code: both charges' relaxations, the points of both curves, and the searches for lower electronic states (145 atoms): 340 s on one H200.", "DD-r²SCAN relaxation of the perfect supercell, and band edges in the primitive cell, in our DFT code (144 atoms): 15 s on one H200.", "HISS in our DFT code: both charges' relaxations, the points of both curves, and the searches for lower electronic states (145 atoms): 291 s on one H200.", "HISS relaxation of the perfect supercell, and band edges in the primitive cell, in our DFT code (144 atoms): 33 s on one H200.", "r²SCAN in our DFT code: both charges' relaxations, the points of both curves, and the searches for lower electronic states (145 atoms): 1,106 s on 32 vCPUs (Intel Xeon).", "r²SCAN relaxation of the perfect supercell, and band edges in the primitive cell, in our DFT code (144 atoms): 18 s on 32 vCPUs (Intel Xeon)."]}